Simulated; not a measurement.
{"formula": "Na2Te", "space_group": "Fm-3m", "property": "surface energy and band edges", "of": {"face": "(1 1 0)", "termination": "Na2Te, with Na2Te at 2.56 Å beneath it as cut"}, "method": {"name": "r²SCAN+rVV10 on a slab, with HSE06 for the band edges that are marked so", "program": "dft", "known_error": "In our tests on ten faces, ionisation energies were on average 0.4 eV off in HSE06 and 0.8 in r²SCAN, and up to 1.1 and 1.7 too low (MgO), and seven faces' affinities 0.3 and 0.4 eV off on average, and up to 0.9 and 1.2; the surface energy is untested."}, "notes": ["The cut breaks 10.8 Na–Te (3.13 Å) bonds per nm², for the two new faces together.", "The slab is bare and stoichiometric. A learned potential (PET-OMat) chose its cut and starting positions, from which r²SCAN+rVV10 relaxed it, with its middle held. A reconstruction may have been missed.", "The remaining notes are on the crystal's structure and ground state.", "The gap in r²SCAN+rVV10 is typically 20 to 30% too narrow, by our tests.", "With spin–orbit coupling a gap in r²SCAN+rVV10 is usually too narrow, so it needn't be nearer the real one than the gap without."], "caution": "The crystal's structure or ground state is in some doubt; see the notes after the results.", "values": {"surface_energy_J_per_m2": 0.38, "ionisation_energy_eV": 4.97, "electron_affinity_eV": 2.33, "ionisation_energy_hse06_eV": 5.21, "electron_affinity_hse06_eV": 2.28, "gap_at_face_eV": 2.64, "tensile_surface_stress_averaged_over_directions_N_per_m": 0.0, "outer_atoms_move_out_from_slab_middle_A": {"Te": -0.04, "Na": -0.11}}, "structure": {"cell": {"a": 7.24}, "sites": [["Na", "8c", 0.25, 0.25, 0.25], ["Te", "4a", 0, 0, 0]], "relaxed_in": "r²SCAN+rVV10", "starting_structure": "a measured one from the Crystallography Open Database", "slab": {"atoms": 24, "thickness_A": 20.5, "surface_cell": {"a": 5.12, "b": 7.24, "gamma": 90.0}}}, "ground_state": {"method": "r²SCAN+rVV10", "program": "dft", "energy_above_hull_meV_per_atom": 0, "magnetic_order": "none"}, "notes_on_the_results": {"notes": ["The values leave out spin–orbit coupling, which takes the crystal's gap from 2.64 to 2.40 eV, and can move both band edges.", "Another cut of this face gives 0.36 J/m².", "The remaining notes are on the crystal's structure and ground state.", "Learned potentials relaxed some other structures of this formula and put them higher, and DFT didn't calculate them, so one may still be lower."]}, "run_times": {"this_property": ["The learned potential PET-OMat, first guess at the structure, which DFT may not use (3 atoms): 8 s on 4 vCPUs (AMD EPYC).", "The learned potential PET-OMat, screening and relaxations of candidate slabs, 3 runs (at most 128 atoms): from 24 s (1 face) to 2.1 min (8 faces) on 16 vCPUs, summing to 2.9 min.", "r²SCAN+rVV10 relaxation in a fixed cell (12 atoms, 16 k-points, cell with vacuum, 4 steps): 9 s on 4 vCPUs (Intel Xeon).", "r²SCAN+rVV10 relaxation in a fixed cell, 7 runs (cell with vacuum): from 9 s (18 atoms, 12 k-points, 4 steps) to 54 s (39 atoms, 8 k-points, 4 steps) on 16 vCPUs, summing to 3.1 min.", "r²SCAN+rVV10 single point, 11 runs: from 5 s (3 atoms, 96 k-points) to 41 s (36 atoms, 3 k-points, cell with vacuum) on 4 vCPUs (Intel Xeon), summing to 2.7 min.", "r²SCAN+rVV10 single point, 5 runs (cell with vacuum): from 11 s (27 atoms, 8 k-points) to 52 s (48 atoms, 8 k-points) on 16 vCPUs, summing to 2.2 min.", "r²SCAN+rVV10 single point with band energies, 4 runs (cell with vacuum): from 17 s (18 atoms, 16 k-points, bands at 12 k-points) to 2.1 min (48 atoms, 8 k-points, bands at 18 k-points) on 16 vCPUs (Intel Xeon), summing to 4.3 min.", "r²SCAN+rVV10 single point with band energies, 2 runs (3 atoms, bands at 1 k-point): 3 s (4×4×4 k-mesh) and 4 s (5×5×5 k-mesh) on 4 vCPUs (Intel Xeon).", "HSE06 single point with band energies (3 atoms, 5×5×5 k-mesh, bands at 1 k-point): 7 s on 16 vCPUs (Intel Xeon).", "HSE06 single point, 4 runs (cell with vacuum): from 19 s (12 atoms, 9 k-points) to 48 s (27 atoms, 9 k-points) on 16 vCPUs, summing to 2.4 min.", "Together these used 4.2 vCPU-hours.", "These runs were for 4 cuts of its faces together."]}}